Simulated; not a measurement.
{"series": "Cl between two crystals of Al-terminated CuAl2(110)", "what_changes": "its amount", "about": "These values are gathered from the members' own records, and the series may have further members that aren't given here. A pair of members is compared in the methods that have both. The methods disagree on it if two put it in opposite orders, each by more than any stated margin, and it's otherwise too close to tell if one is within that margin. Signs are counted likewise. A percentage is null where the mean size is within the margin. Agreement between methods doesn't show that they're right.", "quantities": [{"quantity": "the specific resistance at 300 K, in fΩ m²", "methods_and_checks": ["Landauer transmission at zero bias between perfect leads, by plane-wave DFT, with every method on one structure. The value is 1/G − (1/G₁ + 1/G₂)/2, where G₁ and G₂ are the ballistic conductances of the two leads alone. A join with foreign atoms is in the lowest form that was found with the conductors' faces free to rearrange, and not as a process would leave it. Leads of one conductor are aligned or twinned, so their clean join has no ordinary grain boundary and little or no resistance, whereas two conductors' has its own. Its values can differ twofold between nearly tied forms, or between repeats. This method missed its lab check. On sharp joins of 27 pairs of elemental metals, the main method differed from the resistances measured in cold, mostly sputtered multilayers by a factor of 1.8 on average, with 16 too high, and several off by over threefold. A magnet counted by a quarter of the sum of its two spins' resistances. Without the 4 pairs that mix most in those samples the mean factor was 1.6. Where two pairs' measurements differ by over 75%, it ordered them rightly 83% of the time. Through a layer of h-BN it was many orders of magnitude under the one measurement, whose transferred sheet may not have been in clean contact. We found no usable measurement for a conducting liner, a residue or a compound's join."], "members": [{"member": "about 3 Cl atoms per nm²", "note": "It has 3.3 per nm². From the bottom up, the repeat's layers of atoms around the Cl are 3 Al / 5 Cu + 2 Al (over 0.6 Å) / 2 Al + 2 Cu / 7 Al + 2 Cl (over 1.6 Å) / 6 Cu + 3 Al (over 1.0 Å) / 3 Al, with 1.0, 1.1, 1.9, 2.4 and 1.0 Å between their mean heights. The plane there that the fewest bonds between the leads' atoms cross has 56% as many as in the lower crystal, counting a bond as fading from 2.63 to 2.94 Å. In r²SCAN, PBEsol and LAK: a crystal's potential in the slab strays from its bulk's by over 0.15 eV somewhere, so the slab may be too short. Other forms, in r²SCAN: 0.986 (0.03 J/m² higher) and 1.12 (0.04 J/m² higher).", "r²SCAN": 1.43, "PBEsol": 1.32, "LAK": 1.48}, {"member": "about 7.5 Cl atoms per nm²", "note": "It has 8.2 per nm². From the bottom up, the repeat's layers of atoms around the Cl are 6 Cu + 3 Al (over 0.7 Å) / 3 Al / 1 Al / 3 Cl / 2 Cl / 5 Al / 3 Al / 6 Cu, with 0.9, 1.3, 1.0, 2.2, 1.8, 1.3 and 0.7 Å between their mean heights. One plane there is crossed by no bond of under 2.94 Å between the leads' atoms. In r²SCAN, PBEsol and LAK: under 1% of the channels pass, so this is tunnelling, for which the method gives only trends and orders of magnitude. Other forms, in r²SCAN: 128 (0.01 J/m² higher) and 124 (0.03 J/m² higher).", "r²SCAN": 267.0, "PBEsol": 205.0, "LAK": 275.0}, {"member": "about 12 Cl atoms per nm²", "note": "It has 11.5 per nm². From the bottom up, the repeat's layers of atoms around the Cl are 3 Al / 5 Cu + 4 Al (over 0.9 Å) / 1 Al / 3 Cl / 1 Cl / 3 Cl + 1 Al / 3 Al / 1 Cu / 6 Cu + 3 Al (over 1.0 Å), with 0.9, 1.8, 1.0, 1.8, 1.6, 1.8, 0.6 and 1.2 Å between their mean heights. One plane there is crossed by no bond of under 2.94 Å between the leads' atoms. In r²SCAN, PBEsol and LAK: a crystal's potential in the slab strays from its bulk's by over 0.15 eV somewhere, so the slab may be too short. In r²SCAN, PBEsol and LAK: under 1% of the channels pass, so this is tunnelling, for which the method gives only trends and orders of magnitude. Other forms, in r²SCAN: 2.18e+03 (0.00 J/m² higher) and 2e+03 (0.01 J/m² higher).", "r²SCAN": 2260.0, "PBEsol": 1520.0, "LAK": 2320.0}], "agreement": {"margin": 0.02, "all methods": {"on_each_member's_sign": {"agree": 3, "disagree": 0}, "on_each_pair's_order": {"agree": 3, "disagree": 0}}, "PBEsol against r²SCAN": {"on_each_member's_sign": {"agree": 3, "disagree": 0}, "on_each_pair's_order": {"agree": 3, "disagree": 0}, "mean_difference": -267.0, "mean_absolute_difference_as_percent_of_the_mean_size": 31.7, "mean_absolute_difference_in_changes_between_members_as_percent_of_their_mean_size": 32.8}, "LAK against r²SCAN": {"on_each_member's_sign": {"agree": 3, "disagree": 0}, "on_each_pair's_order": {"agree": 3, "disagree": 0}, "mean_difference": 22.7, "mean_absolute_difference_as_percent_of_the_mean_size": 2.7, "mean_absolute_difference_in_changes_between_members_as_percent_of_their_mean_size": 2.7}}}, {"quantity": "the least work of separation that was found, with the foreign atoms free to take either face, in J/m²", "methods_and_checks": ["Plane-wave DFT, at 0 K, with the other methods as single points. A join with foreign atoms is in the lowest form that was found with the conductors' faces free to rearrange, and not as a process would leave it. Leads of one conductor are aligned or twinned, so their clean join has no ordinary grain boundary and little or no resistance, whereas two conductors' has its own. Its values can differ twofold between nearly tied forms, or between repeats. The work of separation is the least that was found for a cut at the join, with the foreign atoms free to take any place on either face, so a fast crack may need more. The leads' atoms only relax after each such move, though that can rebuild a face. None comes from or goes to the bulk on parting, so the faces keep any vacancies of the join. Works of adhesion missed our lab check, on 12 similar pairs, nearly all with Cu. Clean cells at 0 K differed from the measurements, most of which were made hot, by 99% of their size on average (10 too high)."], "members": [{"member": "about 3 Cl atoms per nm²", "note": "It has 3.3 per nm². From the bottom up, the repeat's layers of atoms around the Cl are 3 Al / 5 Cu + 2 Al (over 0.6 Å) / 2 Al + 2 Cu / 7 Al + 2 Cl (over 1.6 Å) / 6 Cu + 3 Al (over 1.0 Å) / 3 Al, with 1.0, 1.1, 1.9, 2.4 and 1.0 Å between their mean heights. The plane there that the fewest bonds between the leads' atoms cross has 56% as many as in the lower crystal, counting a bond as fading from 2.63 to 2.94 Å. On parting, 4 Al of the leads moved by over 1 Å (up to 4.0), and the work includes whatever that rebuilding gains.", "r²SCAN": 1.12, "PBEsol": 1.36, "RPBE": 0.76}, {"member": "about 7.5 Cl atoms per nm²", "note": "It has 8.2 per nm². From the bottom up, the repeat's layers of atoms around the Cl are 6 Cu + 3 Al (over 0.7 Å) / 3 Al / 1 Al / 3 Cl / 2 Cl / 5 Al / 3 Al / 6 Cu, with 0.9, 1.3, 1.0, 2.2, 1.8, 1.3 and 0.7 Å between their mean heights. One plane there is crossed by no bond of under 2.94 Å between the leads' atoms. A small or negative work, as in r²SCAN, PBEsol and RPBE, is unsure, since these methods have no long-range dispersion and only r²SCAN relaxed the gap. A negative one can mean that the rearranged halves lie lower, or that the faces repel at that gap in that method.", "r²SCAN": 0.03, "PBEsol": 0.01, "RPBE": -0.03}, {"member": "about 12 Cl atoms per nm²", "note": "It has 11.5 per nm². From the bottom up, the repeat's layers of atoms around the Cl are 3 Al / 5 Cu + 4 Al (over 0.9 Å) / 1 Al / 3 Cl / 1 Cl / 3 Cl + 1 Al / 3 Al / 1 Cu / 6 Cu + 3 Al (over 1.0 Å), with 0.9, 1.8, 1.0, 1.8, 1.6, 1.8, 0.6 and 1.2 Å between their mean heights. One plane there is crossed by no bond of under 2.94 Å between the leads' atoms. A small or negative work, as in r²SCAN, PBEsol and RPBE, is unsure, since these methods have no long-range dispersion and only r²SCAN relaxed the gap. A negative one can mean that the rearranged halves lie lower, or that the faces repel at that gap in that method.", "r²SCAN": 0.03, "PBEsol": 0.02, "RPBE": -0.01}], "agreement": {"margin": 0.05, "all methods": {"on_each_member's_sign": {"agree": 1, "disagree": 0, "too_close_to_tell": 2}, "on_each_pair's_order": {"agree": 2, "disagree": 0, "too_close_to_tell": 1}}, "PBEsol against r²SCAN": {"on_each_member's_sign": {"agree": 1, "disagree": 0, "too_close_to_tell": 2}, "on_each_pair's_order": {"agree": 2, "disagree": 0, "too_close_to_tell": 1}, "mean_difference": 0.07, "mean_absolute_difference_as_percent_of_the_mean_size": 22.9, "mean_absolute_difference_in_changes_between_members_as_percent_of_their_mean_size": 23.9}, "RPBE against r²SCAN": {"on_each_member's_sign": {"agree": 1, "disagree": 0, "too_close_to_tell": 2}, "on_each_pair's_order": {"agree": 2, "disagree": 0, "too_close_to_tell": 1}, "mean_difference": -0.153, "mean_absolute_difference_as_percent_of_the_mean_size": 39.0, "mean_absolute_difference_in_changes_between_members_as_percent_of_their_mean_size": 29.4}}}]}